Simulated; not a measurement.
{"formula": "NaPdPS4", "space_group": "I4/mcm", "property": "elastic stiffness", "method": {"name": "r²SCAN, from the stresses under strains of about 1% with the atoms relaxed, at 0 K", "program": "dft", "known_error": "In our tests of r²SCAN on semiconductors and insulators without moments, the bulk modulus was typically 6% from the measured one (167 crystals), and the shear modulus 4%, mostly too high (57)."}, "notes": ["The constants are the independent ones, in Voigt's notation, with x along a and y in the plane of a and b.", "The first three moduli are a polycrystal's, as Hill's means of Reuss's and Voigt's bounds, and they give the sound speeds and the Debye temperature. The hydrostatic bulk modulus is a single crystal's, in the limit of zero pressure. The minimum conductivity is Cahill's estimate of what vibrations alone would carry in the same solid fully disordered, at high temperature, and isn't the crystal's.", "An elastically stable crystal can still have unstable vibrations.", "The remaining notes are on the crystal's structure and ground state.", "The gap in r²SCAN is typically 20 to 30% too narrow, by our tests."], "caution": "Some of these results are doubtful; see the notes after them.", "values": {"bulk_modulus_GPa": 23.4, "shear_modulus_GPa": 13.3, "young_modulus_GPa": 33.6, "poisson_ratio": 0.26, "elastically_stable": true, "elastic_constants_GPa": {"C11": 23.6, "C12": 14.0, "C13": 9.9, "C33": 142, "C44": 10.4, "C66": 12.1}, "density_g_per_cm3": 2.87, "hydrostatic_bulk_modulus_GPa": 18.2, "bulk_modulus_bounds_GPa": [18.2, 28.6], "shear_modulus_bounds_GPa": [9.7, 17.0], "universal_anisotropy_index": 4.3, "bulk_over_shear_modulus": 1.76, "young_moduli_along_x_y_z_GPa": [15.2, 15.2, 137], "linear_compressibilities_along_x_y_z_per_TPa": [25.7, 25.7, 3.45], "longitudinal_sound_speed_km_per_s": 3.79, "transverse_sound_speed_km_per_s": 2.15, "mean_sound_speed_km_per_s": 2.39, "debye_temperature_K": 248, "minimum_lattice_thermal_conductivity_W_per_m_K": 0.54}, "structure": {"cell": {"a": 7.35, "c": 12.362}, "sites": [["Na", "4a", 0, 0, 0.25], ["Pd", "4d", 0, 0.5, 0], ["P", "4b", 0, 0.5, 0.25], ["S", "16l", 0.1497, 0.6497, 0.1415]], "relaxed_in": "r²SCAN", "starting_structure": "a measured one from the Crystallography Open Database"}, "ground_state": {"method": "r²SCAN", "program": "dft", "energy_above_hull_meV_per_atom": 0, "magnetic_order": "none"}, "notes_on_the_results": {"notes": ["The crystal is so anisotropic that its polycrystal's moduli are only a rough guide."]}, "run_times": {"this_property": ["r²SCAN relaxation in a fixed cell for the elastic constants, 5 runs (14 atoms, 75 k-points): from 7 s (2 steps) to 15 s (5 steps) on 16 vCPUs (AMD EPYC), summing to 59 s."]}}